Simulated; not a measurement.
{"formula": "Ba8V7O22", "space_group": "C2/m", "property": "band gap and magnetic moments under pressure", "method": {"name": "r²SCAN+U (U = 1 eV on V), from cells of slightly less and more volume with the shape and atoms relaxed, at 0 K", "program": "dft", "known_error": "In our tests of r²SCAN on nine mostly stiff crystals without moments, the gap's dE/d ln V was on average 1.0 eV from the measured one and its dE/dP 7 meV per GPa, though a soft crystal's error per GPa can be many times that, and those tests say nothing of a magnet's slopes."}, "notes": ["The remaining notes are on the crystal's structure and ground state.", "In our tests on oxides, the gap in r²SCAN with a U missed measured ones by 0.5 eV on average, and was about as often too wide as too narrow.", "r²SCAN+U can choose the wrong magnetic order, or give one to a crystal that really has none.", "With a U, an order of the d orbitals can distort a crystal far more than it really does."], "caution": "The crystal's structure or ground state is in some doubt; see the notes after the results.", "values": {"gap_slope_with_pressure_meV_per_GPa": 10.9, "gap_slope_with_log_volume_eV": -1.04, "least_direct_gap_slope_with_log_volume_eV": -1.1, "log_moment_slope_with_log_volume": 0.12, "hydrostatic_bulk_modulus_GPa": 95.5}, "structure": {"cell": {"a": 10.033, "b": 5.775, "c": 19.442, "beta": 100.34}, "sites": [["Ba", "4i", 0.1198, 0, 0.3157], ["Ba", "4i", 0.1808, 0, 0.5435], ["Ba", "4i", 0.3171, 0, 0.9526], ["Ba", "4i", 0.3911, 0, 0.1674], ["V", "2a", 0, 0, 0], ["V", "4i", 0.046, 0, 0.1339], ["V", "4i", 0.2549, 0, 0.7679], ["V", "4i", 0.4626, 0, 0.3963], ["O", "4i", 0.0991, 0, 0.7997], ["O", "4i", 0.1714, 0, 0.0615], ["O", "4i", 0.2559, 0, 0.68], ["O", "4i", 0.3174, 0, 0.4317], ["O", "4i", 0.4114, 0, 0.3083], ["O", "8j", 0.0532, 0.2258, 0.934], ["O", "8j", 0.0545, 0.2561, 0.4241], ["O", "8j", 0.1495, 0.2509, 0.1921]], "relaxed_in": "r²SCAN+U (U = 1 eV on V)", "starting_structure": "a measured one from the Crystallography Open Database"}, "ground_state": {"method": "r²SCAN+U", "program": "dft", "energy_above_hull_meV_per_atom": 0, "band_gap_eV": 0.57, "magnetic_order": "ferromagnetic", "kind_of_order_is_decided_in_this_method": false}, "notes_on_the_results": {"notes": ["With 2% less and more volume (steps of 0.02 in ln V), and the shape and atoms relaxed, in the same magnetic order, the pressure changes by +2.00 and −1.81 GPa, which is a bulk modulus of 95.5 GPa. Each 1% of volume changes a by 0.36%, b by 0.37% and c by 0.27%, and the angles too.", "The r²SCAN+U gap changes by +22 meV when squeezed and by −20 meV when stretched, so dE/d ln V is −1.04 eV and dE/dP is 10.9 meV per GPa.", "The least direct gap changes by +23 meV when squeezed and by −21 meV when stretched, so its dE/d ln V is −1.10 eV and its dE/dP is 11.5 meV per GPa.", "The integral of the spin density's size, which is 0.21 μB per atom, changes by −0.25% when squeezed and by +0.25% when stretched, so d ln m/d ln V is 0.12. The net moment doesn't change.", "The remaining notes are on the crystal's structure and ground state.", "The crystal's relaxation began in space group R-3m with 37 atoms in the primitive cell, and didn't keep that symmetry.", "The lowest calculated mixture of competing phases rests on the fitted energy of V, with which that metal's compounds are usually off by 0.1 eV for each of its atoms, and seldom by over 0.3. Alloys and other metal-rich compounds of V are left out in r²SCAN+U, and one of them might lower the mixture."]}, "run_times": {"this_property": ["r²SCAN+U relaxation in a fixed cell, 9 runs (74 atoms, 42 k-points, spin-polarised): from 6.9 min (3 steps) to 39 min (16 steps) on 32 vCPUs (AMD EPYC), summing to 3.0 h.", "r²SCAN+U single point, 3 runs (37 atoms, spin-polarised): from 1.9 min to 3.0 min (both of those: 80 k-points) on 16 vCPUs, summing to 7.0 min.", "r²SCAN+U single point with band energies, 3 runs (37 atoms, spin-polarised): from 1.9 min (80 k-points, bands at 34 k-points) to 4.0 min (84 k-points, bands at 58 k-points) on 16 vCPUs (AMD EPYC), summing to 8.3 min.", "Together these used 101 vCPU-hours."]}}